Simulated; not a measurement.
{"formula": "C13H12O2", "space_group": "P-1", "property": "Bader charges", "method": {"name": "r²SCAN+rVV10, with Bader's analysis of the density", "program": "our DFT code", "known_error": "In our tests on over 100 crystals, our DFT code's and VASP's mean charges of an element differed by 0.01 e in the median, and by about 0.3 e at most, in perchlorates, where our DFT code's match a calculation with all the electrons."}, "notes": ["Sites are numbered by element in the order of the structure's list, and are given only where an element's atoms differ by 0.05 e or more.", "A Bader charge is not an oxidation state: in a salt it's usually smaller, and in an alloy it also counts how the atoms share the space.", "Our own script averages the atoms' charges, and gives any maximum of the density on a bond between two like atoms of a non-metal or metalloid to those atoms."], "caution": "The crystal's structure or ground state is in some doubt; see the notes after the results.", "values": {"mean_charges_e": {"C": 0.08, "H": 0.11, "O": -1.2}, "charges_of_unlike_sites_e": {"C1": -0.06, "C2": 0.56, "C3": -0.03, "C4": -0.05, "C5": -0.06, "C6": 0.95, "C7": -0.03, "C8": -0.04, "C9": -0.02, "C10": -0.02, "C11": -0.04, "C12": -0.06, "C13": -0.04, "H1": 0.06, "H2": 0.07, "H3": 0.07, "H4": 0.61, "H5": 0.07, "H6": 0.04, "H7": 0.08, "H8": 0.06, "H9": 0.07, "H10": 0.06, "H11": 0.09, "H12": 0.06, "O1": -1.16, "O2": -1.24}, "mean_basin_volumes_Å3": {"C": 10.1, "H": 6.1, "O": 17.3}}, "structure": {"cell": {"a": 7.622, "b": 7.935, "c": 8.75, "alpha": 73.18, "beta": 72.38, "gamma": 82.09}, "sites": [["C", "2i", 0.0059, 0.2005, 0.1257], ["C", "2i", 0.0365, 0.3369, 0.8356], ["C", "2i", 0.0487, 0.1573, 0.2766], ["C", "2i", 0.1196, 0.3017, 0.98], ["C", "2i", 0.1328, 0.7711, 0.0876], ["C", "2i", 0.1493, 0.8539, 0.9123], ["C", "2i", 0.212, 0.2136, 0.2793], ["C", "2i", 0.2538, 0.7978, 0.1629], ["C", "2i", 0.2573, 0.719, 0.3305], ["C", "2i", 0.2851, 0.3537, 0.9819], ["C", "2i", 0.3303, 0.3082, 0.1323], ["C", "2i", 0.3859, 0.7622, 0.3883], ["C", "2i", 0.4069, 0.6882, 0.5575], ["H", "2i", 0.0031, 0.5224, 0.2024], ["H", "2i", 0.0438, 0.9195, 0.6121], ["H", "2i", 0.1566, 0.6233, 0.4106], ["H", "2i", 0.1993, 0.1732, 0.7213], ["H", "2i", 0.2493, 0.1833, 0.3949], ["H", "2i", 0.3078, 0.5884, 0.6318], ["H", "2i", 0.3603, 0.8896, 0.0864], ["H", "2i", 0.3789, 0.4257, 0.8687], ["H", "2i", 0.3902, 0.7933, 0.6199], ["H", "2i", 0.4602, 0.3462, 0.1355], ["H", "2i", 0.4823, 0.8598, 0.3035], ["H", "2i", 0.4531, 0.3708, 0.4494], ["O", "2i", 0.1589, 0.2979, 0.6902], ["O", "2i", 0.2693, 0.954, 0.8137]], "relaxed_in": "r²SCAN+rVV10", "starting_structure": "a measured one from the Crystallography Open Database"}, "ground_state": {"method": "r²SCAN+rVV10", "program": "our DFT code", "energy_above_hull_meV_per_atom": 197, "magnetic_order": "none"}, "notes_on_the_results": {"notes": ["The remaining notes are on the crystal's structure and ground state.", "Its volume ends 9% smaller than in the measured structure from which it began. The calculation leaves out thermal and zero-point expansion.", "In our tests on crystals of molecules, so narrow a gap in r²SCAN+rVV10 was typically 25 to 40% narrower than HSE06's, which may itself be too narrow."]}, "run_times": {"this_property": ["Our DFT code, r²SCAN+rVV10 single point with Bader charges (54 atoms, 96 k-points): 27 s on 16 vCPUs (Intel Xeon)."]}}